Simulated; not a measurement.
{"formula": "Pd6CuIn", "space_group": "P4/mmm", "property": "plasma frequency and Fermi velocity", "method": {"name": "r²SCAN", "program": "The DFT code and BoltzTraP2 26.3.1", "known_error": "In our tests on 28 metals, its plasma frequencies missed the measured ones by 13% in the median and were mostly too high, most of all in the magnets Fe and FeSn, at 1.7 and 2.6 times the measured."}, "notes": ["BoltzTraP2 interpolated the bands from 2700 irreducible k-points. The sums over the Fermi surface are at 300 K, without spin–orbit coupling. The plasma frequency is Drude's, unscreened. All electrons are taken to have one mean free path λ, which isn't calculated. Correlations that make electrons heavier are left out."], "structure": {"cell": {"a": 3.943, "c": 7.747}, "sites": [["Pd", "1a", 0, 0, 0], ["Pd", "1b", 0, 0, 0.5], ["Pd", "4i", 0, 0.5, 0.2401], ["Cu", "1c", 0.5, 0.5, 0], ["In", "1d", 0.5, 0.5, 0.5]], "relaxed_in": "r²SCAN", "starting_structure": "a calculated one from the Alexandria database"}, "values": {"plasma_frequency_eV": 5.26, "rms_fermi_velocity_1e5_m_per_s": 4.26, "resistivity_times_mean_free_path_1e-16_ohm_m2": 9.2, "lowest_plasma_frequency_eV": 5.23, "highest_plasma_frequency_eV": 5.27, "resistivity_times_mean_free_path_along_best_axis_1e-16_ohm_m2": 9.04, "resistivity_times_mean_free_path_along_worst_axis_1e-16_ohm_m2": 9.29}, "ground_state": {"method": "r²SCAN", "program": "dft", "energy_above_hull_meV_per_atom": 33, "magnetic_order": "none"}, "notes_on_the_results": {"notes": ["The plasma frequency is 5.27 eV in the ab plane and 5.23 along c, with a root mean square of 5.26. On their own k-mesh, these sums have 0.88 states per eV and atom at the Fermi level.", "The resistivity times λ is 9.29 × 10⁻¹⁶ Ω m² in the ab plane and 9.04 along c, with a harmonic mean of 9.20."]}, "run_times": {"this_property": ["r²SCAN single point with band energies, 2 runs (8 atoms, 384 k-points): 15 s (bands at 72 k-points) and 25 s (bands at 168 k-points) on 4 vCPUs (AMD EPYC).", "r²SCAN single point with band energies, 9 runs (8 atoms, 384 k-points): from 10 s (bands at 405 k-points) to 23 s (bands at 1,014 k-points) on 16 vCPUs (AMD EPYC), summing to 2.2 min.", "BoltzTraP2, band interpolation and Boltzmann transport, 5 runs (8 atoms): from 9 s (8 bands, 72 irreducible k-points) to 64 s (8 bands, 2,700 irreducible k-points) on 4 vCPUs (AMD EPYC), summing to 1.9 min.", "Together these used 45 vCPU-minutes."]}}